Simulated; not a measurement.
{"material": "In(101) on PbWO₄(001) (scheelite structure)", "family": "metal films on oxides and halides", "design": {"metal": "In(101)", "substrate": "PbWO4(001)"}, "interface": "In(101) on PbWO₄(001) (scheelite structure)", "metal_structure": "body-centred tetragonal", "model": "A clean film on a clean face, at 0 K. It is strained to a common cell with at least six of its atoms to a layer, and never to a smaller one or a multiple of that, even where the two lattices match, so it usually meets the face at many different sites. The work of adhesion is the work to part them, or twice the metal's surface energy if that is less. The contact angle follows from it by the Young–Dupré equation.", "method": "r²SCAN+rVV10 with PAW at 450 eV, in the DFT code. The learned potential PET-MAD searched for the face's reconstruction and the film's placing, and DFT relaxed the lowest that it found, with the ceramic's lower half held and the film's outer layers rigid. There is no dipole correction. Each material's crystal and surface energy, and an insulator's band edges, were calculated once beforehand, and aren't among this design's timed runs.", "check_against_measurements": {"summary": "The work of adhesion was compared with published wetting, mostly read at second hand (Harding 1970, Ogino 1973, Li 1992, Gladkikh 2015, and others). Nearly all is of liquid drops, whose works were divided by 0.78, the median ratio of the liquids' measured tensions to the calculated surface energies. On 46 pairs, changes were 0.73 J/m² off, against 0.84 for predicting none, but changes of substrate alone were no better than predicting none, and Fe, Co and Ni on silica came out about 1 J/m² too low. So the least change is supported only for a change of metal. A single contact angle, fitted to all pairs, does better, at 0.60. Pairs that reacted in the laboratory were left out, though some are allowed here, such as Ti on MgO. The angle was not scored, and the height and the barrier are unchecked. Three pairs that were found later, on Y₂O₃ and BaTiO₃, were missed by 0.4 to 0.6 J/m², and leave those figures nearly as they are. Only 16 of the listed crystals were compared, so the rest are unchecked, as are films of Sb, Bi and compounds.", "properties": {"work of adhesion": {"bar": "missed, with an error in a change of 0.73 J/m² where at most 0.45 was allowed, and 73% of signs right where 80% were needed", "least_change_taken_as_resolved": "0.8 J/m²"}}, "failed": {"a work of adhesion's change between two substrates": "an error in a change of 0.68 J/m², against a bar of 0.45 and 0.60 for predicting no change"}}, "known_limit": "The work to part is the strained film's, while the metal's surface energy is the unstrained one. The contact angle, the cap on the work of adhesion and any interface energy therefore mix the two, and may be biased where the strain changes the film's area by over 5%, as it does in this cell. The size of that bias wasn't calculated.", "warnings": ["A barrier below about 1 eV may be no barrier at all, since r²SCAN's Fermi level stops near its own conduction edge, which lies up to 0.8 eV below HSE06's.", "There is no Hubbard U, and no spin unless the metal is a magnet, so electrons that pass to the oxide's cations are poorly described.", "There is no spin–orbit coupling, which weakens the bonds of metallic bismuth, and lowers the conduction edge of a compound of lead or bismuth."], "work_of_adhesion_J_per_m2": 0.41, "work_to_part_J_per_m2": 0.41, "work_to_part_before_sides_relax_J_per_m2": 0.44, "work_to_part_by_PET_MAD_J_per_m2": 0.33, "given_back_as_sides_relax_J_per_m2": {"film": 0.01, "ceramic": 0.03}, "contact_angle_degrees": 102, "metal_surface_energy_J_per_m2": 0.52, "ceramic_surface_energy_mean_of_both_faces_J_per_m2": 0.52, "first_layer_above_highest_ceramic_atom_angstrom": 2.61, "first_layer_to_nearest_ceramic_atom": {"In–O": {"least_angstrom": 2.54, "mean_angstrom": 3.11, "film_atoms": 10, "film_atoms_near_the_least": 3, "near_means_within_angstrom": 0.35}, "In–Pb": {"least_angstrom": 3.59, "mean_angstrom": 4.1, "film_atoms": 10, "film_atoms_near_the_least": 3, "near_means_within_angstrom": 0.35}, "In–W": {"least_angstrom": 3.9, "mean_angstrom": 4.31, "film_atoms": 10, "film_atoms_near_the_least": 4, "near_means_within_angstrom": 0.35}}, "in_the_top_angstrom_of_a_cell_of_the_bare_face": "2 O and 1 Pb", "area_angstrom2": 89.2, "film_principal_strains": [-0.0084, -0.0531], "angle_as_laid_between_film_shortest_in_plane_bond_and_face_shortest_repeat_degrees": 31.0, "k_mesh": [5, 2, 1], "electron_barrier_with_HSE06_edges_eV": 0.91, "ceramic_HSE06_gap_on_its_mesh_eV": 4.36, "barrier_range_over_the_middle_atoms_eV": 0.4, "barrier_definition": "The bulk's HSE06 conduction edge, lined up on the electrostatic potential at the slab's middle atoms, less the slab's r²SCAN+rVV10 Fermi level. The range is the span of those atoms' line-ups. That span is between single sites of a thin, relaxed slab, and isn't the mean's error. In 173 test designs the innermost atoms alone moved the mean by at most about 0.25 eV.", "bulk_HSE06_and_r2SCAN_edges_seconds_on_16_CPUs": 376, "crystals": ["PbWO₄ is indexed in I41/a, with a = 5.452 Å, c = 11.933 Å, as DFT relaxed it. It started from the Crystallography Open Database's entry 9009813, which PET-MAD relaxed first."], "structure_relaxed_by_PET_MAD": {"cell_angstrom": [[5.452, 0.0, 0.0], [0.0, 16.357, 0.0], [0.0, 0.0, 33.252]], "elements": ["O", "O", "O", "O", "O", "O", "Pb", "Pb", "Pb", "W", "W", "W", "O", "O", "O", "O", "O", "O", "O", "O", "O", "O", "O", "O", "Pb", "Pb", "Pb", "W", "W", "W", "O", "O", "O", "O", "O", "O", "O", "O", "O", "O", "O", "O", "Pb", "Pb", "Pb", "W", "W", "W", "O", "O", "O", "O", "O", "O", "O", "O", "O", "O", "O", "O", "Pb", "Pb", "Pb", "W", "W", "W", "O", "O", "O", "O", "O", "O", "In", "In", "In", "In", "In", "In", "In", "In", "In", "In", "In", "In", "In", "In", "In", "In", "In", "In", "In", "In", "In", "In", "In", "In", "In", "In", "In", "In", "In", "In", "In", "In", "In", "In", "In", "In", "In", "In", "In", "In"], "positions_angstrom": [[0.745, 4.11, 5.5], [0.745, 9.562, 5.5], [0.745, 15.014, 5.5], [4.527, 1.806, 5.535], [4.527, 7.258, 5.535], [4.527, 12.71, 5.535], [2.811, 0.134, 6.462], [2.811, 5.586, 6.462], [2.811, 11.039, 6.462], [0.048, 2.879, 6.525], [0.048, 8.331, 6.525], [0.048, 13.784, 6.525], [1.441, 1.945, 7.264], [1.441, 7.398, 7.264], [1.441, 12.85, 7.264], [4.336, 3.741, 7.633], [4.336, 9.194, 7.633], [4.336, 14.646, 7.633], [4.264, 0.895, 8.341], [4.264, 6.348, 8.341], [4.264, 11.8, 8.341], [1.381, 4.74, 8.387], [1.381, 10.192, 8.387], [1.381, 15.645, 8.387], [2.777, 2.765, 9.351], [2.777, 8.217, 9.351], [2.777, 13.67, 9.351], [0.021, 16.353, 9.331], [0.021, 5.448, 9.331], [0.021, 10.901, 9.331], [0.785, 1.264, 10.332], [0.785, 6.716, 10.332], [0.785, 12.168, 10.332], [4.668, 4.189, 10.332], [4.668, 9.641, 10.332], [4.668, 15.094, 10.332], [3.484, 1.246, 11.55], [3.499, 6.686, 11.481], [3.49, 12.16, 11.525], [1.963, 4.247, 11.492], [1.986, 9.696, 11.548], [1.986, 15.156, 11.578], [0.015, 2.716, 12.274], [0.008, 8.169, 12.276], [0.011, 13.631, 12.298], [2.756, 16.375, 12.598], [2.74, 5.463, 12.512], [2.749, 10.926, 12.561], [1.448, 0.822, 13.566], [1.435, 6.279, 13.468], [1.425, 11.694, 13.529], [4.027, 4.578, 13.443], [4.023, 10.039, 13.501], [4.057, 15.498, 13.517], [3.978, 1.771, 14.363], [3.974, 7.226, 14.275], [3.966, 12.673, 14.318], [1.422, 3.61, 14.357], [1.378, 8.968, 14.492], [1.437, 14.484, 14.464], [-0.007, -0.029, 15.337], [-0.033, 5.399, 15.241], [-0.02, 10.798, 15.301], [2.72, 2.722, 15.258], [2.731, 8.064, 15.288], [2.749, 13.571, 15.304], [1.912, 1.657, 16.428], [2.033, 6.833, 16.37], [1.982, 12.399, 16.415], [3.565, 3.897, 16.255], [3.584, 9.2, 16.316], [3.628, 14.693, 16.331], [4.68, 4.207, 19.256], [7.483, 5.954, 18.639], [4.749, 7.448, 19.357], [7.455, 9.152, 19.34], [4.7, 10.787, 19.376], [7.382, 12.343, 18.775], [4.602, 14.005, 19.222], [7.318, 15.582, 19.377], [4.595, 17.291, 19.36], [7.344, 2.466, 18.834], [8.249, 4.144, 21.996], [5.572, 5.762, 22.021], [8.262, 7.372, 22.038], [5.534, 9.064, 22.07], [8.242, 10.727, 22.067], [5.533, 12.356, 22.039], [8.223, 13.931, 22.044], [5.474, 15.59, 22.071], [8.214, 17.274, 22.061], [5.537, 2.526, 22.033], [8.297, 4.092, 25.053], [5.57, 5.728, 25.053], [8.297, 7.363, 25.053], [5.57, 8.999, 25.053], [8.297, 10.635, 25.053], [5.57, 12.271, 25.053], [8.297, 13.906, 25.053], [5.57, 15.542, 25.053], [8.297, 17.178, 25.053], [5.57, 18.813, 25.053], [3.665, 5.887, 27.752], [6.391, 7.522, 27.752], [3.665, 9.158, 27.752], [6.391, 10.794, 27.752], [3.665, 12.43, 27.752], [6.391, 14.065, 27.752], [3.665, 15.701, 27.752], [6.391, 17.337, 27.752], [3.665, 18.972, 27.752], [6.391, 4.251, 27.752]]}, "structure_relaxed_by_DFT": {"cell_angstrom": [[5.452, 0.0, 0.0], [0.0, 16.357, 0.0], [0.0, 0.0, 33.252]], "elements": ["O", "O", "O", "O", "O", "O", "Pb", "Pb", "Pb", "W", "W", "W", "O", "O", "O", "O", "O", "O", "O", "O", "O", "O", "O", "O", "Pb", "Pb", "Pb", "W", "W", "W", "O", "O", "O", "O", "O", "O", "O", "O", "O", "O", "O", "O", "Pb", "Pb", "Pb", "W", "W", "W", "O", "O", "O", "O", "O", "O", "O", "O", "O", "O", "O", "O", "Pb", "Pb", "Pb", "W", "W", "W", "O", "O", "O", "O", "O", "O", "In", "In", "In", "In", "In", "In", "In", "In", "In", "In", "In", "In", "In", "In", "In", "In", "In", "In", "In", "In", "In", "In", "In", "In", "In", "In", "In", "In", "In", "In", "In", "In", "In", "In", "In", "In", "In", "In", "In", "In"], "positions_angstrom": [[0.745, 4.11, 5.5], [0.745, 9.562, 5.5], [0.745, 15.014, 5.5], [4.527, 1.806, 5.535], [4.527, 7.258, 5.535], [4.527, 12.71, 5.535], [2.811, 0.134, 6.462], [2.811, 5.586, 6.462], [2.811, 11.039, 6.462], [0.048, 2.879, 6.525], [0.048, 8.331, 6.525], [0.048, 13.784, 6.525], [1.441, 1.945, 7.264], [1.441, 7.398, 7.264], [1.441, 12.85, 7.264], [4.336, 3.741, 7.633], [4.336, 9.194, 7.633], [4.336, 14.646, 7.633], [4.264, 0.895, 8.341], [4.264, 6.348, 8.341], [4.264, 11.8, 8.341], [1.381, 4.74, 8.387], [1.381, 10.192, 8.387], [1.381, 15.645, 8.387], [2.777, 2.765, 9.351], [2.777, 8.217, 9.351], [2.777, 13.67, 9.351], [0.021, 16.353, 9.331], [0.021, 5.448, 9.331], [0.021, 10.901, 9.331], [0.785, 1.264, 10.332], [0.785, 6.716, 10.332], [0.785, 12.168, 10.332], [4.668, 4.189, 10.332], [4.668, 9.641, 10.332], [4.668, 15.094, 10.332], [3.523, 1.221, 11.393], [3.525, 6.656, 11.343], [3.524, 12.129, 11.377], [1.962, 4.267, 11.424], [1.963, 9.719, 11.435], [1.962, 15.167, 11.453], [-0.007, 2.706, 12.33], [-0.012, 8.173, 12.309], [-0.007, 13.622, 12.344], [2.756, 16.384, 12.471], [2.753, 5.485, 12.44], [2.747, 10.94, 12.456], [1.446, 0.831, 13.425], [1.417, 6.288, 13.369], [1.413, 11.714, 13.402], [3.968, 4.523, 13.383], [3.948, 9.976, 13.407], [3.978, 15.448, 13.419], [3.951, 1.721, 14.12], [3.899, 7.132, 14.008], [3.901, 12.59, 14.068], [1.364, 3.598, 14.331], [1.31, 8.97, 14.404], [1.366, 14.455, 14.401], [-0.025, -0.076, 15.369], [-0.025, 5.366, 15.274], [-0.053, 10.753, 15.334], [2.717, 2.64, 15.098], [2.699, 7.994, 15.078], [2.718, 13.478, 15.125], [1.967, 1.494, 16.198], [2.032, 6.765, 16.15], [2.007, 12.284, 16.223], [3.629, 3.728, 16.138], [3.654, 9.045, 16.109], [3.687, 14.523, 16.155], [4.624, 4.105, 18.749], [7.393, 5.785, 18.749], [4.671, 7.4, 18.866], [7.397, 9.062, 18.945], [4.67, 10.684, 18.845], [7.388, 12.297, 18.76], [4.628, 13.952, 18.856], [7.334, 15.57, 18.847], [4.595, 17.215, 18.815], [7.335, 2.455, 18.922], [8.263, 4.231, 21.648], [5.548, 5.839, 21.604], [8.264, 7.472, 21.647], [5.513, 9.12, 21.614], [8.252, 10.775, 21.65], [5.52, 12.388, 21.618], [8.23, 14.025, 21.65], [5.512, 15.659, 21.596], [8.261, 17.276, 21.649], [5.507, 2.577, 21.627], [8.297, 4.112, 24.631], [5.57, 5.748, 24.631], [8.297, 7.384, 24.631], [5.57, 9.019, 24.631], [8.297, 10.655, 24.631], [5.57, 12.291, 24.631], [8.297, 13.927, 24.631], [5.57, 15.562, 24.631], [8.297, 17.198, 24.631], [5.57, 18.834, 24.631], [3.665, 5.907, 27.331], [6.391, 7.543, 27.331], [3.665, 9.178, 27.331], [6.391, 10.814, 27.331], [3.665, 12.45, 27.331], [6.391, 14.086, 27.331], [3.665, 15.721, 27.331], [6.391, 17.357, 27.331], [3.665, 18.993, 27.331], [6.391, 4.271, 27.331]]}, "run_times": ["search of a film's placings with PET-MAD (112 atoms): 236 s on 16 vCPUs (AMD EPYC).", "r²SCAN+rVV10 relaxation of a slab, 5 runs (40 to 112 atoms): 40 to 674 s each on 16 vCPUs (AMD EPYC).", "r²SCAN+rVV10 levels of a slab (112 atoms): 94 s on 16 vCPUs (AMD EPYC)."]}